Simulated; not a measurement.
{"material": "amorphous Ge₂₂Te₅₈Se₂₀", "family": "selector and phase-change alloys", "design": {"base": "Te", "second": "Se", "second_percent": 20, "third": "Ge", "third_percent": 22, "fourth": null, "fourth_percent": 0}, "nominal_atomic_percent": {"Ge": 22.0, "Se": 20.0, "Te": 58.0}, "method": "One cell of this glass, which learned potentials quenched from the melt and DFT then relaxed. One cell's values scatter about the glass's. The melts were cooled under a load, which was chosen to bring six trial glasses near their measured densities. So fast a quench leaves more disorder than a real glass has, and the composition may really crystallise or unmix. The cells were relaxed in r²SCAN+rVV10 at one k-point, without spin, first by VASP and then more tightly by our DFT code, which moved this cell's atoms by up to 0.97 Å. The density, the neighbours, the spectrum and HSE06's levels are our DFT code's, of the cells as it left them. The moduli, the formation energy and any dielectric constant are VASP's, of the cells as VASP had left them. A cell counts as relaxed if no force is over 0.15 eV/Å. A learned potential proposes how the ions follow a strain or a field, and directions in which it slides are pinned. That can leave one cell's modulus a fifth too high. The moduli are Voigt's averages, an upper bound. Neighbours are counted within 0.4 Å of the sum of their covalent radii but not across four-membered rings, and their means are over the atoms. The mean bond length averages each kind of bond's median. The formation energy is from the elements' crystals and molecules, whose runs had their own cutoff and k-meshes, with no correction. The electrons' responses are plain r²SCAN's. The spectrum is our DFT code's, of independent electrons on a 2×2×2 mesh, with the empty bands raised by HSE06's shift. Tauc's line is fitted where α is 100,000 to 400,000 per cm. The index is at 1550 nm, from that spectrum alone. The index leaves out the defects' absorption, below the Tauc gap or under 0.25 eV in r²SCAN. From that cut up to the foot of the range of Tauc's fit, or to 0.2 eV above the cut if that is higher, ε₂ is capped by a curve of Tauc's form, (1 − cut/E)², which is scaled to meet the spectrum there, so that ε₂ falls to zero with no step. That shape is a choice. The cut, and the share of ε₂ that the cap keeps, are the whole glass's. A nearly gapless cell's index can be a fifth from the others'.", "check_against_measurements": {"summary": "Against measurements on chalcogenide films and glasses, this method's mean error, and its root-mean-square error in a change, were: density 3% low and 4% (32 cases, and 1 with no value); Young's modulus 14% low and 20% (32 cases); index 7% high and 11% (18 cases); dielectric constant κ 4% high and 24% (8 cases, and 2 with no value); Tauc gap 22% low and 29% (27 cases). Over amorphous materials of all sorts, they were 1% high and 2% for 50 bond lengths, and 1% high and 13% for 53 coordination numbers. Between like materials the Tauc gap did no better than predicting no change. There were too few cases to judge dielectric constant κ. No formation energy or thermal conductivity was compared. The check didn't have the cap on the spectrum, or our DFT code's relaxation, spectra and levels, so the errors with those are untested.", "properties": {"density": {"bar": "met", "least_change_taken_as_resolved": "10%"}, "Young's modulus": {"bar": "missed, with an error in a change of 20%, against a bar of 13% and 44% for predicting no change", "least_change_taken_as_resolved": "22%"}, "refractive index": {"bar": "missed, with an error in a change of 11%, against a bar of 3.5% and 22% for predicting no change", "least_change_taken_as_resolved": "13%"}, "mean bond length": {"bar": "missed, with an error in a change of 2.7% among films, against a bar of 2% and 22% for predicting no change", "least_change_taken_as_resolved": "4%"}, "mean coordination number": {"bar": "missed, with an error in a change of 13% (15% among films), against a bar of 10% and 69% for predicting no change", "least_change_taken_as_resolved": "17%"}}, "failed": {"Tauc gap, between like materials": "an error in a change of 29%, against a bar of 9% and 24% for predicting no change"}}, "atoms_in_the_cell": {"Ge": 22, "Se": 20, "Te": 58}, "density_g_per_cm3": 5.062, "youngs_modulus_gpa": null, "mean_coordination": 2.48, "mean_bond_length_angstrom": 2.597, "formation_energy_ev_per_atom": -0.002, "static_dielectric_constant": 19.339, "refractive_index": 3.525, "tauc_gap_ev": 0.858, "bulk_modulus_gpa": null, "shear_modulus_gpa": null, "electronic_dielectric_constant": 11.082, "hse06_gap_between_levels_at_gamma_ev": 0.966, "failures": [], "structure_from_the_learned_potential": {"cubic_cell_side_angstrom": 15.01, "positions_angstrom": {"Ge": [[9.255, 7.827, 3.202], [6.275, 13.157, 11.209], [11.508, 12.247, 5.508], [5.4, 9.287, 11.615], [8.072, 8.411, 14.959], [9.697, 14.093, 8.085], [14.222, 13.329, 7.67], [3.987, 6.12, 11.753], [10.845, 4.623, 3.282], [1.59, 6.875, 4.543], [3.76, 8.613, 6.86], [11.448, 14.919, 0.263], [5.836, 11.544, 14.401], [2.041, 13.782, 6.278], [5.325, 11.008, 8.762], [9.673, 3.265, 13.562], [4.242, 0.712, 4.397], [7.466, 14.715, 4.755], [7.856, 1.289, 11.376], [4.957, 6.808, 8.072], [6.419, 5.099, 14.672], [6.213, 8.344, 1.557]], "Se": [[8.675, 5.532, 3.043], [3.801, 7.696, 4.659], [5.043, 10.555, 6.436], [3.583, 7.894, 13.195], [4.487, 11.846, 12.506], [5.85, 6.766, 10.323], [11.176, 14.506, 6.245], [13.705, 7.534, 9.627], [1.445, 12.85, 8.391], [10.162, 8.479, 1.079], [7.698, 6.664, 13.393], [3.619, 9.783, 9.908], [5.328, 6.131, 1.557], [3.739, 0.399, 6.693], [8.394, 3.629, 11.587], [13.231, 11.296, 6.891], [10.041, 6.726, 9.722], [5.52, 13.811, 3.729], [7.208, 8.956, 3.617], [4.958, 13.283, 9.15]], "Te": [[14.283, 11.241, 11.087], [14.854, 4.387, 2.769], [11.376, 1.258, 12.849], [8.585, 12.757, 1.501], [10.868, 8.236, 5.157], [10.847, 12.61, 9.871], [7.68, 12.977, 6.803], [1.098, 6.826, 2.006], [6.877, 6.351, 6.417], [9.353, 14.969, 2.931], [9.338, 1.404, 9.179], [11.97, 12.308, 2.866], [10.477, 5.069, 7.73], [5.369, 0.749, 11.478], [14.065, 0.175, 1.066], [7.802, 4.392, 8.091], [1.304, 4.36, 5.219], [11.856, 3.28, 1.257], [13.192, 9.831, 2.715], [13.153, 3.224, 8.658], [1.213, 9.424, 12.025], [3.371, 4.735, 7.988], [0.227, 5.607, 13.638], [6.494, 13.971, 0.069], [3.357, 2.93, 1.532], [8.916, 14.769, 13.245], [1.745, 2.323, 10.993], [14.412, 8.222, 13.764], [0.614, 1.947, 8.502], [4.6, 4.016, 13.141], [1.366, 12.817, 2.345], [12.794, 1.7, 3.463], [13.815, 5.792, 7.709], [13.112, 4.509, 12.239], [7.882, 3.032, 0.464], [2.046, 14.566, 11.536], [0.531, 10.403, 1.319], [14.322, 12.988, 13.21], [7.131, 1.897, 6.092], [11.127, 5.422, 13.963], [1.902, 5.542, 10.211], [2.042, 1.062, 3.072], [12.756, 6.293, 3.838], [14.971, 8.596, 5.612], [10.592, 2.752, 5.036], [11.807, 12.427, 14.266], [9.361, 10.809, 5.969], [0.173, 1.895, 14.218], [7.572, 10.297, 9.692], [12.927, 14.433, 9.677], [11.486, 8.688, 9.14], [14.768, 14.916, 5.657], [4.466, 10.221, 1.178], [1.426, 8.815, 7.928], [8.135, 10.57, 13.593], [2.622, 0.646, 14.047], [5.533, 2.879, 3.878], [2.623, 11.846, 4.616]]}}, "structure_relaxed_by_dft": {"cubic_cell_side_angstrom": 15.139, "positions_angstrom": {"Ge": [[9.328, 7.976, 3.251], [5.684, 13.079, 11.088], [11.388, 12.329, 5.392], [5.329, 9.141, 11.846], [8.15, 8.434, 15.1], [9.749, 14.136, 8.022], [14.23, 13.228, 7.454], [4.052, 6.029, 11.802], [10.934, 4.802, 3.422], [1.753, 6.997, 4.422], [3.856, 8.43, 6.938], [11.728, 15.086, 0.464], [5.865, 11.615, 14.583], [1.967, 13.726, 6.139], [5.202, 10.95, 8.869], [9.687, 3.221, 13.676], [4.125, 1.17, 4.758], [7.544, 0.116, 4.788], [8.06, 1.056, 11.348], [5.003, 6.61, 8.156], [6.525, 5.118, 14.769], [6.275, 8.33, 1.53]], "Se": [[8.755, 5.673, 3.217], [4.035, 7.568, 4.712], [5.351, 10.283, 6.621], [3.711, 7.809, 13.287], [4.356, 11.783, 12.733], [5.933, 6.695, 10.403], [11.211, 14.592, 6.185], [14.046, 7.246, 9.923], [1.286, 12.646, 8.165], [10.245, 8.49, 1.089], [7.785, 6.704, 13.492], [3.666, 9.594, 10.035], [5.418, 6.107, 1.52], [3.519, 0.263, 6.869], [8.397, 3.429, 11.684], [13.144, 11.267, 6.66], [10.264, 7.027, 9.668], [5.584, 14.86, 3.55], [7.234, 9.054, 3.57], [4.428, 13.153, 9.085]], "Te": [[14.447, 11.407, 11.235], [14.861, 4.613, 2.852], [11.424, 1.245, 13.104], [8.59, 13.054, 1.594], [10.853, 8.501, 5.244], [10.954, 12.567, 9.719], [7.595, 13.313, 6.724], [1.23, 6.866, 1.906], [7.067, 6.366, 6.614], [9.415, 0.184, 2.908], [9.514, 1.317, 9.137], [11.866, 12.461, 2.77], [10.715, 5.142, 7.851], [5.508, 0.533, 11.511], [14.314, 0.587, 1.109], [8.096, 4.668, 8.526], [1.325, 4.54, 5.204], [11.941, 3.464, 1.366], [13.299, 10.087, 2.721], [13.342, 3.057, 8.79], [1.04, 9.534, 12.259], [3.561, 4.425, 8.091], [0.033, 5.627, 14.001], [6.436, 14.053, 0.043], [3.247, 2.899, 1.348], [9.116, 14.763, 13.244], [1.896, 1.982, 11.031], [14.341, 8.243, 13.931], [0.614, 1.707, 8.566], [4.742, 3.976, 13.245], [1.501, 13.009, 2.212], [12.982, 1.999, 3.571], [14.267, 5.56, 7.968], [13.202, 4.403, 12.446], [7.973, 3.073, 0.508], [2.192, 14.459, 11.738], [0.349, 10.75, 1.163], [14.567, 13.439, 13.087], [7.282, 2.083, 6.537], [11.092, 5.411, 13.919], [2.058, 5.497, 10.219], [2.052, 1.272, 3.222], [12.846, 6.465, 4.075], [0.252, 8.91, 5.33], [10.694, 2.893, 5.154], [12.11, 12.723, 14.422], [9.203, 10.979, 5.993], [0.237, 1.934, 14.01], [7.484, 11.343, 10.142], [13.047, 14.32, 9.536], [12.083, 8.663, 9.138], [14.812, 14.808, 5.473], [4.47, 10.151, 1.092], [1.424, 8.599, 7.788], [8.206, 10.706, 13.906], [2.785, 0.948, 14.398], [5.302, 3.49, 5.167], [2.996, 12.127, 4.359]]}}, "structure_as_vasp_had_left_it": {"cubic_cell_side_angstrom": 15.151, "positions_angstrom": {"Ge": [[9.363, 7.978, 3.26], [5.674, 13.181, 11.144], [11.434, 12.272, 5.523], [5.325, 9.243, 11.838], [8.163, 8.447, 15.123], [9.806, 14.144, 8.122], [14.272, 13.315, 7.506], [4.099, 6.113, 11.828], [10.938, 4.751, 3.385], [1.746, 6.944, 4.475], [3.85, 8.568, 6.937], [11.692, 15.124, 0.431], [5.895, 11.653, 14.597], [1.961, 13.831, 6.147], [5.177, 11.101, 8.87], [9.735, 3.214, 13.7], [4.283, 0.821, 4.477], [7.623, 14.977, 4.793], [8.094, 1.105, 11.405], [5.02, 6.767, 8.166], [6.546, 5.123, 14.807], [6.294, 8.362, 1.553]], "Se": [[8.773, 5.673, 3.186], [3.997, 7.656, 4.726], [5.336, 10.435, 6.613], [3.711, 7.896, 13.291], [4.342, 11.888, 12.786], [5.957, 6.844, 10.419], [11.23, 14.564, 6.242], [14.006, 7.398, 9.804], [1.343, 12.823, 8.227], [10.264, 8.536, 1.098], [7.789, 6.712, 13.52], [3.639, 9.746, 10.04], [5.419, 6.136, 1.527], [3.581, 0.35, 6.716], [8.445, 3.477, 11.709], [13.241, 11.288, 6.784], [10.224, 6.928, 9.813], [5.671, 14.16, 3.727], [7.269, 9.06, 3.603], [4.465, 13.332, 9.108]], "Te": [[14.407, 11.47, 11.25], [14.905, 4.539, 2.865], [11.513, 1.266, 13.058], [8.725, 12.972, 1.55], [10.892, 8.44, 5.274], [11.055, 12.646, 9.844], [7.685, 13.226, 6.859], [1.215, 6.849, 1.954], [6.987, 6.359, 6.543], [9.46, 0.12, 2.906], [9.452, 1.343, 9.144], [11.866, 12.412, 2.897], [10.606, 5.128, 7.928], [5.544, 0.622, 11.615], [14.32, 0.533, 1.078], [7.969, 4.535, 8.358], [1.357, 4.456, 5.211], [11.992, 3.436, 1.327], [13.245, 10.006, 2.798], [13.352, 3.165, 8.773], [1.006, 9.619, 12.291], [3.566, 4.593, 8.186], [0.054, 5.662, 13.951], [6.598, 14.07, 0.017], [3.18, 2.954, 1.382], [9.187, 14.772, 13.247], [1.868, 2.046, 11.035], [14.353, 8.278, 13.961], [0.609, 1.791, 8.557], [4.743, 4.031, 13.254], [1.393, 12.958, 2.19], [12.972, 1.948, 3.565], [14.225, 5.667, 7.886], [13.199, 4.514, 12.384], [8.003, 3.068, 0.532], [2.119, 14.528, 11.778], [0.253, 10.67, 1.18], [14.381, 13.441, 13.19], [7.232, 1.923, 6.319], [11.126, 5.42, 13.979], [2.052, 5.571, 10.276], [2.121, 1.078, 3.084], [12.866, 6.366, 4.096], [0.191, 8.804, 5.403], [10.643, 2.819, 5.085], [12.003, 12.66, 14.525], [9.279, 10.873, 6.135], [0.184, 1.982, 14.036], [7.461, 11.421, 10.181], [13.113, 14.451, 9.58], [11.895, 8.67, 9.145], [14.795, 14.877, 5.493], [4.504, 10.21, 1.124], [1.445, 8.763, 7.849], [8.205, 10.686, 13.863], [2.743, 0.978, 14.297], [5.61, 3.052, 4.359], [2.799, 12.074, 4.408]]}}, "notes_on_the_results": {"why_null": "Values of youngs_modulus_gpa, bulk_modulus_gpa and shear_modulus_gpa that aren't known to be sound are left out."}, "run_times": ["melt and quench on a learned NEP in LAMMPS, and an anneal on PET-MAD-S 1.6, 6 runs (100 atoms): 1,166 to 2,184 s each on 4 vCPUs (AMD EPYC).", "r²SCAN+rVV10 relaxation in our DFT code, 6 runs (100 atoms): 115 to 430 s each on 8 vCPUs (AMD EPYC).", "r²SCAN optical spectrum and HSE06 levels in our DFT code, 6 runs (100 atoms): 122 to 253 s each on 16 vCPUs (AMD EPYC, Intel Xeon)."]}